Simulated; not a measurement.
{"formula": "Y4BiSe3", "space_group": "Cmmm", "property": "plasma frequency and Fermi velocity", "method": {"name": "r²SCAN+rVV10", "program": "The DFT code and BoltzTraP2 26.3.1", "known_error": "In our tests on 28 metals, its plasma frequencies missed the measured ones by 13% in the median and were mostly too high, most of all in the magnets Fe and FeSn, at 1.7 and 2.6 times the measured."}, "notes": ["BoltzTraP2 interpolated the bands from 3048 irreducible k-points. The sums over the Fermi surface are at 300 K, without spin–orbit coupling. The plasma frequency is Drude's, unscreened. All electrons are taken to have one mean free path λ, which isn't calculated. Correlations that make electrons heavier are left out."], "values": {"plasma_frequency_eV": 3.56, "rms_fermi_velocity_1e5_m_per_s": 5.51, "resistivity_times_mean_free_path_1e-16_ohm_m2": 22.5, "lowest_plasma_frequency_eV": 3.23, "highest_plasma_frequency_eV": 3.77, "resistivity_times_mean_free_path_along_best_axis_1e-16_ohm_m2": 19.7, "resistivity_times_mean_free_path_along_worst_axis_1e-16_ohm_m2": 27.2}, "structure": {"cell": {"a": 8.353, "b": 11.767, "c": 4.149}, "sites": [["Y", "4g", 0.2307, 0, 0], ["Y", "4j", 0, 0.2409, 0.5], ["Bi", "2c", 0.5, 0, 0.5], ["Se", "2d", 0, 0, 0.5], ["Se", "4e", 0.25, 0.25, 0]], "relaxed_in": "r²SCAN+rVV10", "starting_structure": "a calculated one from the Alexandria database"}, "ground_state": {"method": "r²SCAN+rVV10", "program": "dft", "energy_above_hull_meV_per_atom": 24, "magnetic_order": "none"}, "notes_on_the_results": {"notes": ["The plasma frequency is 3.77 eV along b, 3.67 along c and 3.23 along a, with a root mean square of 3.56. On their own k-mesh, these sums have 0.41 states per eV and atom at the Fermi level.", "The resistivity times λ is 19.7 × 10⁻¹⁶ Ω m² along b, 21.8 along c and 27.2 along a, with a harmonic mean of 22.5."]}, "run_times": {"this_property": ["r²SCAN+rVV10 single point with band energies, 10 runs (8 atoms, 240 k-points): from 7 s (bands at 72 k-points) to 35 s (bands at 1,524 k-points) on 16 vCPUs (AMD EPYC), summing to 3.3 min.", "BoltzTraP2, band interpolation and Boltzmann transport, 5 runs (8 atoms, 4 bands): from 4 s (72 irreducible k-points) to 48 s (3,048 irreducible k-points) on 4 vCPUs (AMD EPYC), summing to 69 s.", "Together these used 57 vCPU-minutes."]}}